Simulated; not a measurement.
{"step": "SiClOC(CH3)(CHC(CH3)(O))* → acac* + SiCl*", "abbreviations": {"acac": "acetylacetonate, C5H7O2"}, "face": "NiSi₂(111)", "about": "Part of a network of reactions for the thermal atomic layer deposition of NiSi2 on itself. The slab was cut from the crystal at rev-vdW-DF2's lattice (a = 5.437 Å), and is 10.9 Å thick, with its lowest 50% of atoms held and Si outermost. In rev-vdW-DF2 it had the lowest surface energy of 18 endings of 9 low-index faces that aren't polar, each in its smallest cell, at chemical potentials midway between those of the film's equilibria with its two neighbouring solids. In rev-vdW-DF2's tests of this slab with Cl, CO and an adatom, a finer k-mesh than the energies' moved an energy of adsorption by up to 0.02 eV (2.5%), a wider cell (where the site was the same) by 0.009 eV (1.1%), and more held layers by 0.01 eV (1.2%), where the percentages are of those energies' mean size.", "method": "Plane-wave PAW DFT in our DFT code. rev-vdW-DF2 made the structures and vibrations, from starts that learned potentials proposed, and r²SCAN+rVV10, optB88-vdW and RPBE are single points on those structures. optB88-vdW is close kin to rev-vdW-DF2, so their agreement shows little, and RPBE has no dispersion, so it binds large fragments too weakly. A star marks what is adsorbed. Each fragment is alone in its cell on a clean face, where a film that grows is crowded and rough. Energies are electronic, with no zero-point energy unless they say so. The slab is Ni36Si72, with its lowest 54 atoms held, in a cell of 1.15 nm² by 30 Å, with a dipole correction. Its k-mesh is 2×2 shifted for structures and 3×3 shifted for energies, which are extrapolated from a Gaussian smearing of 0.2 eV. Each energy had a search for lower electronic states. rev-vdW-DF2's also tested for a magnet, and the other methods have spin only where it found one. Wavenumbers are with the slab held still, so by the reduced mass the stretch of a bond to one of its atoms is too low, by up to about half where that atom is much the lighter. Reactants and products are each at their lowest found, and apart, from runs that aren't among those timed here. Atoms count as bonded within 1.22 times the sum of their covalent radii plus 0.1 Å, and hollows of different stacking aren't told apart.", "search": "The learned potential PET-MAD began 18 scans and 40 guesses with the bonds half made, and refined the lowest, which it also tried at 24 other places. Another learned potential climbed from 32 copies of the lowest tops. DFT tried 1 of the lowest paths, and a lower one may exist. Moves between sites and conformers are taken to be faster than the step. One calculator jumped between all these structures, which is the likely cause of any warning on its trajectory's energy.", "known_errors": ["Against 15 barriers of small molecules on Ru, Rh, Ir and NiAl, derived from measurements (three are those of functionals that match molecular beams, one of them RPBE), the mean absolute error was 0.41 eV (46% of the mean size) in rev-vdW-DF2, 0.50 (55%) in r²SCAN+rVV10, 0.35 (39%) in optB88-vdW and 0.16 (18%) in RPBE. On average rev-vdW-DF2 put the 7 from the gas 0.56 eV (77%) too low, the 5 splittings on the surface 0.29 eV (31%) too low and the 3 recombinations 0.28 eV (22%) too high. In rev-vdW-DF2, 29 differences between them of over 0.2 eV (0.87 on average) were 58% off, and 86% had the right sign. So rev-vdW-DF2 missed our pass mark (0.2 eV and 25%, with differences under 50% off and 85% right in sign). RPBE met it. Trends between faces are barely tested. No measured case had a halogen, a precursor or a large ligand, or was on Mo or a silicide.", "A random 162 steps were searched again on PET-MAD alone, about three times as hard and from another seed. In rev-vdW-DF2 its top was over 0.1 eV lower (about 14% of a typical barrier) in 24, and that much higher in 11. Only 10 of the lower ones were converged saddles that lead to the products, and those were at most 0.5 eV lower.", "As a test of the program alone, VASP made r²SCAN+rVV10 single points on the same structures for 1099 steps of smaller fragments without spin. Its barriers differed from our DFT code's by a mean 0.004 eV (0.6% of their mean size), and by at most 0.03."], "outcome": "The top is a saddle that was converged on DFT's forces, with a negative curvature along its mode. DFT relaxations from its two sides gave the structures before and after it. Those could stop at 0.05 eV/Å, so either may be a shelf and no true minimum.", "top_above_the_reactants_eV": {"rev-vdW-DF2": 1.24, "r²SCAN+rVV10": 1.36, "optB88-vdW": 1.22, "RPBE": 1.0, "range": "0.36 eV, 30% of their mean size (0.14 eV without RPBE)"}, "reaction_energy_eV": {"rev-vdW-DF2": 0.76, "r²SCAN+rVV10": 0.92, "optB88-vdW": 0.75, "RPBE": 0.37, "range": "0.55 eV, 79% of their mean size (0.17 eV without RPBE)", "signs": "agree"}, "rates": {"about": "By transition-state theory, at kT/h over the highest in free energy of the top and the two sides, with no tunnelling, diffusion or count of equivalent paths. Where two fragments meet, a constant is per site, and is to be multiplied by both coverages. The adsorbate's atoms vibrate harmonically on a rigid slab, with imaginary modes and those under 50 cm⁻¹ raised to that, which understates the entropy of what is loosely bound.", "°C": [200, 300, 400], "forward": {"rev-vdW-DF2_zero_point_change_to_the_top_eV": -0.07, "rev-vdW-DF2_prefactor_over_the_top_at_300_°C_per_s": "7.4e+13", "log10_rate_constant_per_s": {"rev-vdW-DF2": [1.3, 3.5, 5.1], "r²SCAN+rVV10": [0.0, 2.5, 4.3], "optB88-vdW": [1.5, 3.7, 5.3], "RPBE": [3.8, 5.6, 6.9], "range": [3.8, 3.1, 2.6], "range_without_RPBE": [1.5, 1.2, 1.0]}}, "backward": {"rev-vdW-DF2_zero_point_change_to_the_top_eV": -0.01, "rev-vdW-DF2_prefactor_over_the_top_at_300_°C_per_s": "8.4e+11", "log10_rate_constant_per_s": {"rev-vdW-DF2": [6.9, 7.8, 8.4], "r²SCAN+rVV10": [7.3, 8.1, 8.7], "optB88-vdW": [7.0, 7.9, 8.5], "RPBE": [5.3, 6.4, 7.3], "range": [2.0, 1.7, 1.4], "range_without_RPBE": [0.4, 0.3, 0.3]}}}, "in_rev-vdW-DF2": {"apart": {"SiClOC(CH3)(CHC(CH3)(O))*": "O to 1 Si; C to 1 Si; Si to 1 Ni and 2 Si", "acac*": "O to 1 Si (×2)", "SiCl*": "Si to 1 Ni and 2 Si"}, "along_the_path": {"before": {"eV_against_the_top_on_the_structures_mesh": -0.42, "parting_O14–Si15_Å": 1.73, "bonded": "O to 1 Si; Si to 1 Ni and 2 Si"}, "top": {"eV_against_the_top_on_the_structures_mesh": 0.0, "parting_O14–Si15_Å": 2.26, "bonded": "O to 1 Si (×2); Si to 1 Ni and 2 Si"}, "after": {"eV_against_the_top_on_the_structures_mesh": -0.44, "parting_O14–Si15_Å": 3.58, "bonded": "O to 1 Si (×2); Si to 1 Ni and 2 Si"}}, "at_the_top": {"bonds_to_the_slab_Å": {"O6–Si(s)": [1.74], "O14–Si(s)": [1.79], "Si15–Si(s)": [2.37, 2.39], "Si15–Ni(s)": [2.42]}, "own_bonds_Å": {"C1–C5": 1.49, "C5–O6": 1.33, "C5–C7": 1.4, "C7–C9": 1.39, "C9–C10": 1.48, "C9–O14": 1.37, "O14–Si15": 2.26, "Si15–Cl16": 2.11}, "bader_charge_e": -1.15, "bader_charges_e": {"C1": 0.02, "C5": 0.64, "O6": -1.35, "C7": 0.0, "C9": 0.53, "C10": 0.02, "O14": -1.37, "Si15": 0.86, "Cl16": -0.73}, "work_function_eV": {"clean": 4.74, "with_it": 4.14}, "d_band_centre_of_the_bonded_atoms_when_clean_eV": -2.67, "moment_of_the_cell_μB": 0.5, "largest_move_of_a_slab_atom_Å": 0.22, "wavenumbers_cm-1": "143i 53 58 76 82 111 116 129 141 161 162 184 206 271 291 341 365 422 464 479 517 589 613 826 859 914 983 988 998 1012 1125 1224 1290 1325 1346 1349 1399 1402 1421 1441 1522 2850 2891 2956 2959 3045 3048 3088", "structure_Å": "C1 0.00 0.00 3.23; H2 1.00 -0.36 3.52; H3 -0.35 -0.69 2.43; H4 -0.69 -0.07 4.08; C5 0.09 1.38 2.67; O6 0.98 1.57 1.71; C7 -0.73 2.42 3.14; H8 -1.36 2.15 4.00; C9 -0.90 3.72 2.70; C10 -1.83 4.68 3.33; H11 -1.30 5.60 3.62; H12 -2.33 4.26 4.21; H13 -2.60 4.99 2.59; O14 -0.23 4.22 1.62; Si15 1.59 5.56 1.44; Cl16 1.67 5.60 3.55; Si(s) 1.13 1.01 0.07; Si(s) -0.77 4.19 -0.08; Ni(s) 1.07 5.30 -0.92; Si(s) 3.07 4.28 0.10; Si(s) 1.18 7.52 0.14"}}, "run_times": ["a search for a fragment's poses with the learned potential PET-MAD (124 atoms): 1,183 s on 16 vCPUs (AMD EPYC).", "a search for a step's saddles with the learned potential PET-MAD (124 atoms): 5,142 s on 16 vCPUs (Intel Xeon).", "rev-vdW-DF2 search for a saddle and its ends in our DFT code, with the learned potential PET-MAD choosing the steps (124 atoms): 723 s on 16 vCPUs (AMD EPYC).", "rev-vdW-DF2 relaxation of a slab in our DFT code (108 atoms): 33 s on 16 vCPUs (AMD EPYC).", "rev-vdW-DF2 single point on a slab in our DFT code, with a search for lower electronic states, 3 runs (108 to 124 atoms): 26 to 894 s each on 16 vCPUs (AMD EPYC, Intel Xeon).", "r²SCAN+rVV10 single point on a slab in our DFT code, with a search for lower electronic states (108 atoms): 154 s on 16 vCPUs (AMD EPYC).", "optB88-vdW single point on a slab in our DFT code, with a search for lower electronic states (108 atoms): 47 s on 16 vCPUs (AMD EPYC).", "RPBE single point on a slab in our DFT code, with a search for lower electronic states (108 atoms): 34 s on 16 vCPUs (AMD EPYC).", "searches for saddles and their ends with a learned potential, and not DFT (124 atoms): 22 s on one shared H100.", "r²SCAN+rVV10 single point on a slab in our DFT code, with a search for lower electronic states (124 atoms): 815 s on 32 vCPUs (Intel Xeon).", "optB88-vdW single point on a slab in our DFT code, with a search for lower electronic states (124 atoms): 817 s on 32 vCPUs (Intel Xeon).", "RPBE single point on a slab in our DFT code, with a search for lower electronic states (124 atoms): 180 s on 32 vCPUs (AMD EPYC).", "rev-vdW-DF2 force constants of an adsorbate by finite differences in our DFT code, 3 runs (124 atoms): 532 to 1,189 s each on 16 vCPUs (AMD EPYC, Intel Xeon)."]}